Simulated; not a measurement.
{"formula": "VTe2", "space_group": "P6_3/mmc", "property": "Bader charges", "method": {"name": "r²SCAN+rVV10, with Bader's analysis of the density", "program": "our DFT code", "known_error": "In our tests on over 100 crystals, our DFT code's and VASP's mean charges of an element differed by 0.01 e in the median, and by about 0.3 e at most, in perchlorates, where our DFT code's match a calculation with all the electrons."}, "notes": ["A Bader charge is not an oxidation state: in a salt it's usually smaller, and in an alloy it also counts how the atoms share the space.", "Our own script averages the atoms' charges, and gives any maximum of the density on a bond between two like atoms of a non-metal or metalloid to those atoms.", "Electrons between the atoms, as in an electride, count as an atom's unless the density has a maximum there.", "The values leave out spin–orbit coupling.", "The remaining notes are on the crystal's structure and ground state.", "r²SCAN+rVV10 can give a metal moments that are too large, or that the real one lacks, and can choose the wrong order."], "caution": "The crystal's structure or ground state is in some doubt; see the notes after the results.", "structure": {"cell": {"a": 3.665, "c": 13.235}, "sites": [["V", "2b", 0, 0, 0.25], ["Te", "4f", "1/3", "2/3", 0.1216]], "relaxed_in": "r²SCAN+rVV10", "starting_structure": "a calculated one from the Alexandria database"}, "values": {"mean_charges_e": {"V": 1.12, "Te": -0.56}, "mean_basin_volumes_Å3": {"V": 11.7, "Te": 32.6}}, "ground_state": {"method": "r²SCAN+rVV10", "program": "our DFT code", "energy_above_hull_meV_per_atom": 139, "magnetic_order": "antiferromagnetic"}, "notes_on_the_results": {"notes": ["The remaining notes are on the crystal's structure and ground state.", "The crystal lies 139 meV per atom above another structure of this formula, one built by analogy with a form of MnTe₂, in space group Pa-3.", "Another structure of this formula, one from the Materials Project in space group P-3m1, lies 35 meV per atom below the crystal.", "The V ions lie on a symmetry axis and, by a rough count from the net moment, may have their d level partly filled, and no run started from a Jahn–Teller distortion that alternates from ion to ion. So r²SCAN+rVV10 could have missed a gap that needs such a distortion, or an order of the orbitals or charges."]}, "run_times": {"this_property": ["Our DFT code, r²SCAN+rVV10 single point with Bader charges (6 atoms, 784 k-points, spin-polarised): 83 s on 4 vCPUs (AMD EPYC)."]}}